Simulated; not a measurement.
{"formula": "MoSe2", "space_group": "P6_3/mmc", "property": "the gap, split-off energies, and Rashba and valley splittings of an insulator", "method": {"name": "a study of the band edges with spin–orbit coupling, starting from the crystal as relaxed in r²SCAN+rVV10", "program": "dft", "settings": {"functional": "r2SCAN"}, "run_in": "r²SCAN with spin–orbit coupling", "as_run": ["The DFT code calculated the crystal again in r²SCAN with spin–orbit coupling, self-consistently and with no atom moved."], "in_general": "The DFT code finds the band edges self-consistently with spin–orbit coupling, on the ground state's structure. A Rashba or other linear coefficient is half the slope at which the spins' branches part, from where time reversal joins them. In r²SCAN, split-off energies lie typically 5% under the measurements in Carrier and Wei (arXiv:cond-mat/0403409). One giant Rashba splitting matches Sakano's photoemission (arXiv:1205.3005). The gaps are too narrow. The DFT code gives the levels and spins. Our own scripts take their differences and slopes, and take the crystal field out of a split-off energy by Hopfield's model."}, "notes": ["The DFT code calculated the crystal again in r²SCAN with spin–orbit coupling, self-consistently and with no atom moved.", "The crystal has an inversion, which with time reversal keeps every level twofold, so no band's spins are split."], "values": {"band_gap_with_spin–orbit_coupling_in_r²SCAN_in_eV": 0.99, "split-off_energy_of_the_valence_edge_in_r²SCAN_in_eV": null, "spin_splitting_at_the_valence_edge_in_r²SCAN_in_meV": 0, "linear_coefficient_of_the_valence_edge's_spin_splitting_in_r²SCAN_in_eV_Å": 0, "share_of_Rashba's_pattern_in_the_valence_edge's_spins_in_r²SCAN_in_%": 0, "share_of_the_valence_edge's_spins_on_one_axis_in_r²SCAN_in_%": null, "overall_share_of_the_valence_edge's_spins_on_one_axis_in_r²SCAN_in_%": null, "split-off_energy_of_the_conduction_edge_in_r²SCAN_in_eV": null, "spin_splitting_at_the_conduction_edge_in_r²SCAN_in_meV": 0, "linear_coefficient_of_the_conduction_edge's_spin_splitting_in_r²SCAN_in_eV_Å": 0, "share_of_Rashba's_pattern_in_the_conduction_edge's_spins_in_r²SCAN_in_%": 0, "share_of_the_conduction_edge's_spins_on_one_axis_in_r²SCAN_in_%": null, "overall_share_of_the_conduction_edge's_spins_on_one_axis_in_r²SCAN_in_%": null, "valley_splitting_of_the_valence_edge_in_r²SCAN_in_meV": 0}, "structure": {"cell": {"a": 3.305, "c": 13.092}, "sites": [["Mo", "2c", "1/3", "2/3", 0.25], ["Se", "4f", "1/3", "2/3", 0.6234]], "relaxed_in": "r²SCAN+rVV10", "starting_structure": "a calculated one from the Materials Project"}, "notes_on_the_results": {"notes": ["Band gap with the coupling: 0.99 eV, indirect, from Γ to a point near k = (0.18, 0.18, 0), against 1.00 eV without it. Here k is in the reciprocal axes of the conventional cell.", "Without the coupling, neither edge is a threefold level that lies clear of the other bands, so no split-off energy is given."]}, "run_times": {"this_calculation": ["r²SCAN single point, 2 runs (6 atoms): 7 s (98 k-points) and 13 s (363 k-points) on 4 vCPUs (Intel Xeon).", "r²SCAN single point with band energies, 2 runs (6 atoms, 98 k-points): 4 s (bands at 70 k-points) and 11 s (bands at 18 k-points) on 4 vCPUs.", "r²SCAN+SOC single point with band energies (6 atoms, 98 k-points, with a search for the band edges over many further k-points): 56 s on 16 vCPUs (Intel Xeon).", "Together these used 17 vCPU-minutes."]}}